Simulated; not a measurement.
{"formula": "RbCeMgTe3", "space_group": "Cmcm", "property": "magnetic ground state among collinear orders", "method": {"name": "r²SCAN+rVV10", "program": "dft", "known_error": "On compounds of Ce, Yb and the actinides in our tests, it told rightly whether a magnet has a net moment or is an antiferromagnet in 29 of 41, and gave moments to 30 of 43 that have no magnetic order. Its competing phases and elements may have used any of our builds. Put on one zero, their energies agreed within 0.13 meV per atom in nine of ten, but about one magnetic run in fifty ended in another state."}, "notes": ["The moments are spins alone, and a site's is that within a sphere whose radius is about 0.4 of its atom's shortest bond.", "The values with spin–orbit coupling rest on a further run, with no atom moved and the spins started along c. All the others leave it out. A small change in Ce's spin doesn't show that the coupling matters little.", "r²SCAN leaves the 4f electron of trivalent Ce at the Fermi level, which can make an insulator a metal. A partly filled 4f shell has several states in r²SCAN, and a calculation can end in one that is up to 0.1 eV per atom above the lowest.", "The moment on Ce is the spin alone, without the orbital moment, which opposes the spin and is usually larger."], "caution": "Some of these results are doubtful; see the notes after them.", "structure": {"cell": {"a": 4.629, "b": 15.857, "c": 12.187}, "sites": [["Rb", "4c", 0, 0.253, 0.25], ["Ce", "4a", 0, 0, 0], ["Mg", "4c", 0, 0.5367, 0.25], ["Te", "4c", 0, 0.9328, 0.25], ["Te", "8f", 0, 0.3683, 0.5603]], "relaxed_in": "r²SCAN+rVV10", "starting_structure": "a calculated one from the Open Quantum Materials Database"}, "values": {"magnetic_order": "antiferromagnetic", "kind_of_order_is_decided_in_this_method": true, "net_moment_μB_per_formula_unit": 0.0, "site_moments_μB": {"Ce": [1.05, -1.05]}, "with_spin_orbit": {"sizes_of_spin_moments_μB": {"Ce": 1.04}}, "without_it_on_the_same_k_points": {"sizes_of_spin_moments_μB": {"Ce": 1.05}}, "list_of_orders": [{"order": "the ground state's order (spins opposed in all of the Ce–Ce pairs at 4.63 Å, all at 6.09 Å and half at 8.26 Å)", "energy_meV_per_magnetic_atom": -1.5}, {"order": "spins opposed in all of the Ce–Ce pairs at 4.63 Å, half at 6.09 Å and half at 8.26 Å", "energy_meV_per_magnetic_atom": -1.3}, {"order": "spins opposed in all of the Ce–Ce pairs at 4.63 Å, none at 6.09 Å and half at 8.26 Å", "energy_meV_per_magnetic_atom": -1.0}, {"order": "spins opposed in none of the Ce–Ce pairs at 4.63 Å, all at 6.09 Å and none at 8.26 Å", "energy_meV_per_magnetic_atom": -0.6}, {"order": "parallel spins", "energy_meV_per_magnetic_atom": 0}]}, "ground_state": {"method": "r²SCAN+rVV10", "program": "dft", "energy_above_hull_meV_per_atom": 11}, "notes_on_the_results": {"notes": ["By their coarse meshes of k-points, the list's energies can be several meV off.", "Spins are opposed in all of the Ce–Ce pairs at 4.63 Å and in all at 6.09 Å. The spins form alternating (112) layers, 3.6 Å apart. The pairs that Te bridges at over 140° are Ce–Te–Ce at 6.09 Å (141°), all opposed.", "This is the lowest state found from ten collinear starts. The list's distances and energies, per Ce, are from rougher runs with fewer k-points, on the structure relaxed from parallel spins. With the full k-points, and relaxed only where that promised a gain, this state lies 1.4 meV per Ce below parallel spins. Relaxing this order promised next to no gain, so its structure is the one to which the parallel start relaxed. The list leaves out further states, from −0.3 up.", "Beside the open 4f shell of trivalent Ce, the gap in r²SCAN+rVV10 usually opens at the 4f levels, and one of this size was typically a third of HSE06's in our tests."]}}